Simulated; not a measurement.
{"formula": "Ca2ScPt4Al3", "space_group": "P-4m2", "property": "optical response and colour of a metal", "method": {"name": "r²SCAN", "program": "dft", "known_error": "In our tests on 21 metals, its reflectance near 633 nm missed the measured one by 4 percentage points in the median, but by 19 to 28 in copper, TiN and AuAl₂, and in an earlier test by 38 in VN."}, "notes": ["The spectrum is that of independent particles, without local fields or spin–orbit coupling. The free electrons' damping isn't calculated, but taken as 0.1 eV. The transitions between bands are smeared by 0.1 eV, and their lifetimes, which would smooth peaks and dips, are left out.", "A reflectance is a flat surface's at normal incidence, and the colour is that of its mirror reflection in daylight. They and ε are means over polarisations. The film is free-standing and has that mean ε, and the sunlight is AM1.5G. The sphere is far smaller than the wavelength, and a value for a range is a mean over photon energy.", "The lowest plasmon is taken as the first energy at which ε₁ rises through zero with an ε₂ under 2, or under 5 if that zero is sharp. The strongest peak of energy loss can lie far higher. Over 8 eV ε₁ often grazes zero, so the plasmon can be many eV wide, and another zero could have counted. Its energy hasn't been tested against measurement."], "structure": {"cell": {"a": 4.254, "c": 10.748}, "sites": [["Ca", "2g", 0, 0.5, 0.2646], ["Sc", "1a", 0, 0, 0], ["Pt", "1c", 0.5, 0.5, 0.5], ["Pt", "1d", 0, 0, 0.5], ["Pt", "2g", 0, 0.5, 0.8545], ["Al", "1b", 0.5, 0.5, 0], ["Al", "2g", 0, 0.5, 0.622]], "relaxed_in": "r²SCAN", "starting_structure": "a calculated one from the Alexandria database"}, "values": {"unscreened_plasma_energy_of_free_electrons_eV": 3.4, "least_unscreened_plasma_energy_over_polarisations_eV": 2.01, "polarisation_of_plasmon_and_onset": "across c", "lowest_plasmon_eV": 11.59, "interband_onset_eV": null, "reflectance_percent": {"450 nm": 47, "550 nm": 53, "633 nm": 59, "650 nm": 61}, "permittivity_at_633_nm": {"ε1": -7.8, "ε2": 12}, "interband_ε2": {"0.5 eV": 84, "0.75 eV": 56, "1 eV": 37, "1.25 eV": 28, "1.5 eV": 24, "2 eV": 11, "3 eV": 8.0, "5 eV": 6.2}, "plasmonic_quality_−ε1/ε2_at_633_nm": 0.66, "colour_CIELAB": {"L*": 78, "a*": 1, "b*": 6, "C*": 6}, "sunlight_absorbed_by_an_opaque_piece_percent": 38, "daylight_through_a_10_nm_film_percent": 37, "width_of_hyperbolic_range_eV": 0.0, "absorption_of_a_small_sphere_in_water_um2_per_um3": {"400 to 700 nm": 26, "700 to 1350 nm": 5.6}, "mean_interband_ε2_from_800_to_2500_nm": 43}, "ground_state": {"method": "r²SCAN", "program": "dft", "energy_above_hull_meV_per_atom": 54, "magnetic_order": "none"}, "notes_on_the_results": {"notes": ["The free electrons' plasma energy is 3.40 eV (3.9 across c and 2.0 along c). The plasmon is given for light polarised across c, where the crystal conducts best. That polarisation's ε₁ first rises through zero at 2.29 eV, but with an ε₂ of 10 that is too damped to count as a plasmon. The lowest zero that is sharp, or has little loss, is the plasmon at 11.59 eV.", "For light polarised across c, the ε₂ of the transitions between bands is already over 1 at 0.3 eV, the lowest energy that is looked at, so no onset is given. A clear window, in which it stays under 1 just above the plasmon, is looked for only where the plasmon lies under 5 eV.", "At 633 nm, by axis, ε is −3.7 + 10i across c and −16 + 15i along c. Depending on the polarisation, it reflects 51% across c and 74% along c, a contrast of 22 points by the unrounded values.", "The absorption of a small sphere of it in water has no strong, clear peak between 0.5 and 5 eV, but rises to 68 μm² per μm³ by 5 eV. The sphere's plasmon needs ε₁ near −3.5 and a small ε₂.", "From 4.51 eV to 5.22 eV, ε₁ is negative for one polarisation and positive for another, and that is the widest of several such stretches. But to count as hyperbolic it has to be larger in size than ε₂ in both, and no such range is 0.05 eV wide. Within that stretch it comes nearest at 4.82 eV, where ε is −0.65 + 6.6i across c and 0.66 + 6.6i along c."]}, "run_times": {"this_property": ["r²SCAN single point with independent-particle optics (10 atoms, 294 k-points, 147-point k-mesh for the optics, 153 bands, k·p interpolation between the k-points): 78 s on 4 vCPUs (AMD EPYC)."]}}